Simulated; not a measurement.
{"formula": "Rb3LiTh2S6", "space_group": "C2/m", "property": "effective masses", "method": {"name": "r²SCAN+rVV10 without spin–orbit coupling or phonons, as the bare bands' conductivity masses, averaged over each edge's carriers at 300 K", "program": "The DFT code and BoltzTraP2 26.3.1"}, "notes": ["A carrier's mass is the harmonic mean over directions.", "The distance to the next band is the least at one k-point, among the states within 0.1 eV of the edge.", "In reality an actinide's 5f bands are much changed by spin–orbit coupling and by correlation, which are left out, so the figures for any edge that is made of them are only a rough guide.", "Coordinates of k are in the reciprocal axes of the conventional cell.", "The remaining notes are on the crystal's structure and ground state.", "The gap in r²SCAN+rVV10 is typically 20 to 30% too narrow, by our tests."], "caution": "Some of these results are doubtful; see the notes after them.", "structure": {"cell": {"a": 7.209, "b": 12.507, "c": 7.954, "beta": 107.31}, "sites": [["Rb", "2a", 0, 0, 0], ["Rb", "4g", 0, 0.342, 0], ["Li", "2d", 0, 0.5, 0.5], ["Th", "4h", 0, 0.1672, 0.5], ["S", "4i", 0.2208, 0, 0.6936], ["S", "8j", 0.24, 0.326, 0.6999]], "relaxed_in": "r²SCAN+rVV10", "starting_structure": "a calculated one from the Alexandria database"}, "values": {"electron_mass_mₑ": 0.9, "electron_masses_by_direction_mₑ": {"at 17° from [10−1]": 0.82, "at 11° from [101]": 0.94, "along b": 0.95}, "electron_density_of_states_mass_mₑ": 1.8, "effective_density_of_conduction_states_at_300_K_per_cm3": 6.2e+19, "conduction_bottom_at": "zone-boundary point k = (0.5, 0.5, −0.5)", "distance_to_the_next_conduction_band_eV": 0.19, "hole_mass_mₑ": 3.0, "hole_masses_by_direction_mₑ": {"along b": 2.3, "at 3° from a": 2.3, "at 3° from the normal to the ab plane": 8.4}, "hole_density_of_states_mass_mₑ": 10, "effective_density_of_valence_states_at_300_K_per_cm3": 8.5e+20, "valence_top_at": "near k = (0.37, 0.39, −0.18)", "distance_to_the_next_valence_band_eV": 0.0}, "ground_state": {"method": "r²SCAN+rVV10", "program": "dft", "energy_above_hull_meV_per_atom": 21, "magnetic_order": "none"}, "notes_on_the_results": {"on_the_method": {"known_error": "We have no test on bands as narrow as its holes', whose masses depend strongly on the functional, and whose real carriers often hop as small polarons."}}, "run_times": {"this_property": ["r²SCAN+rVV10 single point with band energies, 5 runs (12 atoms, 30 k-points): from 7 s (bands at 53 k-points) to 25 s (bands at 320 k-points) on 16 vCPUs (Intel Xeon), summing to 83 s.", "r²SCAN+rVV10 single point with band energies, 2 runs (12 atoms, 30 k-points): 11 s (bands at 1 k-point) and 18 s (bands at 10 k-points) on 4 vCPUs (Intel Xeon).", "BoltzTraP2, band interpolation and Boltzmann transport (12 atoms, 11 bands, 567 irreducible k-points): 24 s on 4 vCPUs (AMD EPYC).", "Together these used 26 vCPU-minutes."]}}